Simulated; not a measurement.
{"formula": "Cs2B12Cl12", "space_group": "Fm-3", "property": "relaxed structure and formation energy", "method": {"name": "r²SCAN+rVV10", "program": "dft"}, "notes": ["A learned potential took the relaxation's first steps, and DFT finished it. No distortion of lower symmetry was looked for, except any that an order of spins or orbitals brings, so the crystal may be unstable against one.", "The hull is built from a list of measured and predicted phases of these elements, in the same method. Most of those were relaxed by a learned potential and then loosely by DFT, which in a few left the potential's cell as it was.", "The formation energy is relative to bcc Cs, α-rhombohedral B and Cl₂ molecules.", "The gap in r²SCAN+rVV10 is typically 20 to 30% too narrow, by our tests."], "values": {"formation_energy_eV_per_atom": -1.118, "energy_above_hull_meV_per_atom": 0, "cohesive_energy_eV_per_atom": 4.69, "band_gap_eV": 3.99, "gap_is_direct": true, "least_direct_gap_eV": 3.99, "density_g_per_cm3": 2.18, "volume_Å3_per_atom": 24.08, "magnetic_order": "none", "dimensions_of_bonding": 3, "is_polar": false, "nearest_neighbours_Å": {"B–B": 1.77, "B–Cl": 1.79, "Cs–Cl": 3.77}, "neighbours": {"Cs": "12 Cl at 3.77 Å [distorted CsCl₁₂ icosahedron]", "B": "5 B (1 at 1.77 and 4 at 1.78 Å) and 1 Cl at 1.79 Å", "Cl": "1 B at 1.79 Å and 2 Cs at 3.77 Å"}, "lowest_mixture_of_other_formulas": [{"formula": "CsBCl4", "space_group": "Pnma", "share_of_atoms": 0.462, "formation_energy_eV_per_atom": -1.653, "structure_is_by_analogy": true}, {"formula": "B", "share_of_atoms": 0.333}, {"formula": "BCl3", "space_group": "P6_3/m", "share_of_atoms": 0.205, "formation_energy_eV_per_atom": -1.172, "structure_is_from": "the Materials Project"}], "energy_above_that_mixture_meV_per_atom": -114}, "structure": {"cell": {"a": 13.581}, "sites": [["Cs", "8c", 0.25, 0.25, 0.25], ["B", "48h", 0, 0.0653, 0.1062], ["Cl", "48h", 0, 0.1326, 0.2196]], "relaxed_in": "r²SCAN+rVV10", "before_relaxation": {"source": "a guess, made by putting other elements into another crystal's structure, and relaxing or resizing it with learned potentials", "space_group": "Fm-3", "cell": {"a": 13.763}, "sites": [["Cs", "8c", 0.25, 0.25, 0.25], ["B", "48h", 0, 0.0645, 0.1048], ["Cl", "48h", 0, 0.1317, 0.2163]]}}, "notes_on_the_results": {"notes": ["Another structure of this formula, one from the Materials Project in space group R-3, lies 2 meV per atom below the crystal, which counts as a tie, and its volume is about 9% smaller.", "The relaxed crystal is itself among the listed phases, one built by analogy with a form of CsB₆H₆.", "No moments survive from a start with parallel spins.", "The band gap is direct, at Γ. The valence bands are as high at X, to within 0.01 eV."], "on_the_method": {"known_error": "On compounds with a large volume per atom in our tests, it missed measured formation enthalpies by 0.06 eV per atom and volumes by 1.7% on average. Its competing phases and elements may have used any of our builds. Put on one zero, their energies agreed within 0.13 meV per atom in nine of ten, but about one magnetic run in fifty ended in another state."}}, "run_times": {"relaxation_and_ground_state": ["The learned potential PET-MAD, first guess at the structure, which DFT may not use (26 atoms): 17 s on 4 vCPUs (AMD EPYC).", "r²SCAN+rVV10 single point (26 atoms, 16 k-points, spin-polarised): 23 s on 4 vCPUs (Intel Xeon).", "r²SCAN+rVV10 single point (26 atoms, 4×4×4 k-mesh): 11 s on 16 vCPUs (Intel Xeon).", "r²SCAN+rVV10 relaxation (26 atoms, 16 k-points, 5 steps): 14 s on 16 vCPUs (Intel Xeon).", "r²SCAN+rVV10 single point with band energies, 2 runs (26 atoms, 16 k-points): 10 s (bands at 20 k-points) and 14 s (bands at 13 k-points) on 16 vCPUs (Intel Xeon).", "Together these used 16 vCPU-minutes."]}}